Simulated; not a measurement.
{"formula": "Sr2CoPdO5", "space_group": "Cmc2_1", "property": "band gap and magnetic moments under pressure", "method": {"name": "r²SCAN+U (U = 2.3 eV on Co), from cells of slightly less and more volume with the shape and atoms relaxed, at 0 K", "program": "dft", "known_error": "In our tests of r²SCAN on nine mostly stiff crystals without moments, the gap's dE/d ln V was on average 1.0 eV from the measured one and its dE/dP 7 meV per GPa, though a soft crystal's error per GPa can be many times that, and those tests say nothing of a magnet's slopes."}, "notes": ["The remaining notes are on the crystal's structure and ground state.", "In our tests on oxides, the gap in r²SCAN with a U missed measured ones by 0.5 eV on average, and was about as often too wide as too narrow.", "r²SCAN+U can choose the wrong magnetic order, or give one to a crystal that really has none."], "caution": "Some of these results are doubtful; see the notes after them.", "structure": {"cell": {"a": 3.278, "b": 14.107, "c": 10.098}, "sites": [["Sr", "4a", 0, 0.1084, 0], ["Sr", "4a", 0, 0.1309, 0.3896], ["Co", "4a", 0, 0.4683, 0.2247], ["Pd", "4a", 0, 0.2157, 0.6747], ["O", "4a", 0, 0.0722, 0.646], ["O", "4a", 0, 0.2791, 0.0493], ["O", "4a", 0, 0.3012, 0.299], ["O", "4a", 0, 0.3632, 0.6909], ["O", "4a", 0, 0.5002, 0.4056]], "relaxed_in": "r²SCAN+U (U = 2.3 eV on Co)", "starting_structure": "a calculated one from the Alexandria database"}, "values": {"gap_slope_with_pressure_meV_per_GPa": null, "gap_slope_with_log_volume_eV": null, "least_direct_gap_slope_with_log_volume_eV": null, "log_moment_slope_with_log_volume": -0.06, "hydrostatic_bulk_modulus_GPa": 78.0}, "ground_state": {"method": "r²SCAN+U", "program": "dft", "energy_above_hull_meV_per_atom": 94, "band_gap_eV": 0.4, "magnetic_order": "antiferromagnetic"}, "notes_on_the_results": {"notes": ["With 2% less and more volume (steps of 0.02 in ln V), and the shape and atoms relaxed, in the same magnetic order, the pressure changes by +1.85 and −1.27 GPa, which is a bulk modulus of 78.0 GPa. Each 1% of volume changes a by 0.18%, b by 0.20% and c by 0.62%.", "The r²SCAN+U gap changes by −25 meV when squeezed and by +9 meV when stretched. Those make no single slope. The squeezed side alone gives a dE/d ln V of 1.23 eV and the stretched side 0.46, and neither counts as a result.", "The least direct gap changes by −20 meV when squeezed and by −3 meV when stretched. Those make no single slope. The squeezed side alone gives a dE/d ln V of 0.99 eV and the stretched side −0.14, and neither counts as a result.", "The integral of the spin density's size, which is 0.33 μB per atom, changes by +0.15% when squeezed and by −0.08% when stretched, so d ln m/d ln V is −0.06."]}, "run_times": {"this_property": ["r²SCAN+U relaxation in a fixed cell, 9 runs (36 atoms, 90 k-points, spin-polarised): from 96 s (2 steps) to 3.2 min (6 steps) on 16 vCPUs (AMD EPYC), summing to 24 min.", "r²SCAN+U single point with band energies, 3 runs (36 atoms, 90 k-points, bands at 32 k-points, spin-polarised): 68 s to 2.9 min each on 16 vCPUs (AMD EPYC), summing to 5.5 min.", "Together these used 7.8 vCPU-hours."]}}